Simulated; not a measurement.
{"formula": "BeIn2Se4", "space_group": "I-42m", "property": "lattice thermal conductivity", "of": {"temperature_K": 300}, "method": {"name": "the phonons' Boltzmann equation with three-phonon, four-phonon and isotope scattering, and wave-like tunnelling between branches, on forces from r²SCAN+rVV10", "program": "The DFT code, phono3py 4.13 and FourPhonon 1.3, with our own scripts for the force constants", "known_error": "In our test of r²SCAN near 300 K on 44 crystals that are bonded in three dimensions, it lay typically 13% above single crystals' measured values and 50% above polycrystals', and one in ten was off by a factor of 2."}, "notes": ["The crystal is taken as perfectly ordered, and any mixing of its elements on one kind of site, as in a solid solution, would usually lower the conductivity, and greatly if their masses differ widely.", "The conductivity is a mean over directions, for the perfect lattice as it is at 0 K, whether or not that survives to this temperature.", "The force constants were fitted to the forces in 148 randomly displaced supercells, with Born charges found by perturbation theory with r²SCAN.", "The strongest bonds set the cubic forces' share, which says little of a loosely held atom.", "The carriers' medians are weighted by the heat that each mode carries, and that of the free path needn't be the product of the other two. These medians follow whichever modes still carry the heat, so more scattering can raise them.", "Branches are counted from the lowest at each wavevector.", "The phonons' mesh has 1,694 wavevectors, and a listed mode's share of the heat is that of all its equivalent wavevectors together. The modes nearest Γ also stand for the longer waves that the mesh misses, so their shares, and those of the lowest frequencies, depend on the mesh.", "Tunnelling between branches is in the conductivity, and is left out of the shares of the heat and of the medians.", "The grains' walls are taken to scatter every phonon. The values by axis within one grain include tunnelling.", "Wavevectors q are in the reciprocal axes of the conventional cell.", "The remaining notes are on the crystal's structure and ground state.", "The gap in r²SCAN+rVV10 is typically 20 to 30% too narrow, by our tests."], "structure": {"cell": {"a": 5.781, "c": 10.726}, "sites": [["Be", "2a", 0, 0, 0], ["In", "4d", 0, 0.5, 0.25], ["Se", "8i", 0.2413, 0.2413, 0.1011]], "relaxed_in": "r²SCAN+rVV10", "starting_structure": "a calculated one, made by putting other elements into a structure from the Materials Project or the Crystallography Open Database and relaxing it with the learned potential PET-OMat"}, "values": {"conductivity_W_per_m_K": 6.9, "conductivity_by_axis_W_per_m_K": {"a": 6.4, "b": 6.4, "c": 7.7}, "isotopically_pure_conductivity_W_per_m_K": 7.0, "conductivity_in_100_nm_grains_W_per_m_K": 3.4, "conductivity_by_axis_within_one_100_nm_grain_W_per_m_K": {"a": 3.1, "b": 3.1, "c": 3.8}, "frequency_below_which_heat_is_carried_in_100_nm_grains_cm-1": {"50%": 46, "90%": 84}, "percent_of_heat_by_the_lowest_three_branches_in_100_nm_grains": 79, "lattice_thermal_diffusivity_mm2_per_s": 4.6, "isochoric_heat_capacity_MJ_per_m3_K": 1.48, "heat_carriers": {"median_free_path_nm": 100, "median_speed_km_per_s": 2.0, "median_lifetime_ps": 42, "percent_of_heat_capacity_that_carries_half_the_heat": 1.1}, "frequency_below_which_heat_is_carried_cm-1": {"50%": 36, "90%": 66}, "percent_of_heat_by_frequency_cm-1": {"0 to 20": 24, "20 to 30": 15, "30 to 40": 17, "40 to 50": 19, "50 to 60": 10, "60 to 70": 6, "70 to 80": 3, "80 to 90": 2, "over 90": 4}, "percent_of_heat_by_branch": {"1": 33, "2": 29, "3": 26, "4": 4, "5": 2, "6": 1, "7 to 21": 5}, "modes_that_carry_the_most_heat": [{"branch": 3, "at": "q = (1/11, 0, 0)", "equivalent_wavevectors": 4, "frequency_cm-1": 18, "speed_km_per_s": 3.4, "lifetime_ps": 180, "percent_of_heat": 3.3}, {"branch": 1, "at": "q = (1/11, 0, 0)", "equivalent_wavevectors": 4, "frequency_cm-1": 11, "speed_km_per_s": 2.1, "lifetime_ps": 440, "percent_of_heat": 3.0}, {"branch": 1, "at": "q = (1/11, 0, 1/7)", "equivalent_wavevectors": 8, "frequency_cm-1": 11, "speed_km_per_s": 1.6, "lifetime_ps": 370, "percent_of_heat": 2.6}, {"branch": 3, "at": "q = (1/11, 0, 1/7)", "equivalent_wavevectors": 8, "frequency_cm-1": 27, "speed_km_per_s": 3.8, "lifetime_ps": 68, "percent_of_heat": 2.4}, {"branch": 2, "at": "q = (1/11, 0, 0)", "equivalent_wavevectors": 4, "frequency_cm-1": 13, "speed_km_per_s": 2.4, "lifetime_ps": 250, "percent_of_heat": 2.4}, {"branch": 1, "at": "q = (1/11, 1/11, 1/7)", "equivalent_wavevectors": 8, "frequency_cm-1": 16, "speed_km_per_s": 2.2, "lifetime_ps": 200, "percent_of_heat": 2.2}, {"branch": 3, "at": "q = (0, 0, 1/7)", "equivalent_wavevectors": 2, "frequency_cm-1": 15, "speed_km_per_s": 3.4, "lifetime_ps": 300, "percent_of_heat": 2.2}, {"branch": 2, "at": "q = (1/11, 0, 1/7)", "equivalent_wavevectors": 8, "frequency_cm-1": 17, "speed_km_per_s": 2.5, "lifetime_ps": 110, "percent_of_heat": 1.7}], "heat_capacity_weighted_anharmonic_linewidth_percent_of_frequency": 1.1, "cubic_forces_at_classical_thermal_displacements_percent_of_harmonic": 18, "four_phonon_percent_of_heat_carrying_phonons_scattering": 10, "tunnelling_percent_of_conductivity": 1}, "ground_state": {"method": "r²SCAN+rVV10", "program": "dft", "energy_above_hull_meV_per_atom": 0, "magnetic_order": "none"}, "notes_on_the_results": {"notes": ["The conductivity would be 12% higher without four-phonon scattering, and 2% lower in the relaxation-time approximation.", "Our own correction for the longest sound waves, which phono3py's mesh samples poorly, gives 11% of the conductivity.", "By the fitted force constants, the lowest optical mode at Γ is 72 cm⁻¹, moving the atoms mostly perpendicular to c, with 69% of its kinetic energy on Se and 30% on In; and the lowest mode of the waves that double the cell, at q = (1/2, 1/2, 0), is 42 cm⁻¹, with 51% of its kinetic energy on Se and 47% on In. A mode can be low because its atoms are heavy, so these shares needn't show which atom is held most loosely.", "A separate calculation of its harmonic spectrum, by frozen waves, found no imaginary mode at its own wavevectors."]}, "run_times": {"this_property": ["Drawing of randomly displaced supercells: 2 s on 4 vCPUs (AMD EPYC).", "r²SCAN+rVV10 single point, 104 runs: from 8 s (35 atoms, 9 k-points) to 47 s (35 atoms, 12 k-points) on 16 vCPUs (Intel Xeon), summing to 24 min.", "r²SCAN+rVV10 single point, 48 runs: from 15 s (21 atoms, 9 k-points) to 36 s (28 atoms, 9 k-points) on 4 vCPUs, summing to 17 min.", "r²SCAN DFPT permittivity and Born charges with their ground state (7 atoms, 75 k-points, 7×7×7 k-mesh for the density and further k-points of its own for the field's response): 78 s on 4 vCPUs (Intel Xeon).", "phono3py and FourPhonon, phonon Boltzmann transport with three-phonon scattering and randomly sampled four-phonon processes, after a fit of force constants to given forces (7 atoms, 1,694 three-phonon q-points): 4.8 min on 16 vCPUs (Intel Xeon).", "Together these used 9.0 vCPU-hours."]}}